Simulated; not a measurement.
{"formula": "Nb3AlC2", "space_group": "P6_3/mmc", "property": "optical response and colour of a metal", "method": {"name": "r²SCAN", "program": "dft", "known_error": "In our tests on 21 metals, its reflectance near 633 nm missed the measured one by 4 percentage points in the median, but by 19 to 28 in copper, TiN and AuAl₂, and in an earlier test by 38 in VN."}, "notes": ["The spectrum is that of independent particles, without local fields or spin–orbit coupling. The free electrons' damping isn't calculated, but taken as 0.1 eV. The transitions between bands are smeared by 0.1 eV, and their lifetimes, which would smooth peaks and dips, are left out.", "A reflectance is a flat surface's at normal incidence, and the colour is that of its mirror reflection in daylight. They and ε are means over polarisations. The film is free-standing and has that mean ε, and the sunlight is AM1.5G. The sphere is far smaller than the wavelength, and a value for a range is a mean over photon energy.", "The lowest plasmon is taken as the first energy at which ε₁ rises through zero with an ε₂ under 2, or under 5 if that zero is sharp. The strongest peak of energy loss can lie far higher. Over 8 eV ε₁ often grazes zero, so the plasmon can be many eV wide, and another zero could have counted. Its energy hasn't been tested against measurement."], "values": {"unscreened_plasma_energy_of_free_electrons_eV": 2.45, "least_unscreened_plasma_energy_over_polarisations_eV": 1.94, "polarisation_of_plasmon_and_onset": "across c", "lowest_plasmon_eV": 21.89, "interband_onset_eV": null, "reflectance_percent": {"450 nm": 51, "550 nm": 56, "633 nm": 62, "650 nm": 62}, "permittivity_at_633_nm": {"ε1": 1.4, "ε2": 38}, "interband_ε2": {"0.5 eV": 40, "0.75 eV": 32, "1 eV": 30, "1.25 eV": 28, "1.5 eV": 31, "2 eV": 34, "3 eV": 18, "5 eV": 10}, "colour_CIELAB": {"L*": 80, "a*": 1, "b*": 5, "C*": 6}, "sunlight_absorbed_by_an_opaque_piece_percent": 44, "daylight_through_a_10_nm_film_percent": 17, "width_of_hyperbolic_range_eV": 0.0, "absorption_of_a_small_sphere_in_water_um2_per_um3": {"400 to 700 nm": 11, "700 to 1350 nm": 2.9}, "mean_interband_ε2_from_800_to_2500_nm": 31}, "structure": {"cell": {"a": 3.113, "c": 19.222}, "sites": [["Nb", "2a", 0, 0, 0], ["Nb", "4f", "1/3", "2/3", 0.1335], ["Al", "2b", 0, 0, 0.25], ["C", "4f", "1/3", "2/3", 0.5688]], "relaxed_in": "r²SCAN", "starting_structure": "a calculated one from the Materials Project"}, "ground_state": {"method": "r²SCAN", "program": "dft", "energy_above_hull_meV_per_atom": 0, "magnetic_order": "none"}, "notes_on_the_results": {"notes": ["The free electrons' plasma energy is 2.45 eV (2.7 across c and 1.9 along c). The plasmon is given for light polarised across c, where the crystal conducts best. That polarisation's ε₁ first rises through zero at 0.36 eV, but with an ε₂ of 61 that is too damped to count as a plasmon. The lowest zero that is sharp, or has little loss, is the plasmon at 21.89 eV.", "Up to 8 eV, the mean ε₂ of the transitions between bands has local peaks of 40 at 1.8 eV and 13 at 5.8 eV. For light polarised across c, the ε₂ of the transitions between bands is already over 1 at 0.3 eV, the lowest energy that is looked at, so no onset is given. A clear window, in which it stays under 1 just above the plasmon, is looked for only where the plasmon lies under 5 eV.", "At 633 nm, by axis, ε is 2.4 + 30i across c and −0.56 + 52i along c. Depending on the polarisation, it reflects 59% across c and 68% along c, a contrast of 9 points.", "The absorption of a small sphere of it in water has no strong, clear peak between 0.5 and 5 eV, but rises to 50 μm² per μm³ by 5 eV. The sphere's plasmon needs ε₁ near −3.5 and a small ε₂.", "From 3.84 eV to 4.66 eV, ε₁ is negative for one polarisation and positive for another, and that is the widest of several such stretches. But to count as hyperbolic it has to be larger in size than ε₂ in both, and no such range is 0.05 eV wide. Within that stretch it comes nearest at 3.93 eV, where ε is −2.6 + 14i across c and 2.0 + 10i along c."]}, "run_times": {"this_property": ["r²SCAN single point with independent-particle optics (12 atoms, 588 k-points, 81 empty bands): 16 min on 4 vCPUs (AMD EPYC)."]}}